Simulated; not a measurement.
{"formula": "Ba2In15Sn2", "space_group": "R-3m", "property": "electric field gradients and quadrupole couplings", "method": {"name": "r²SCAN", "program": "dft", "known_error": "In our tests on 74 crystals, 83 quadrupole couplings of various elements lay typically 10% from the measured ones, and within 25% four times in five, though small ones can be far off."}, "notes": ["The gradients are for atoms at rest. Vzz is the tensor's principal value of largest size. A coupling is the size of eQVzz/h, for the isotope's tabulated quadrupole moment Q (Stone, IAEA, INDC(NDS)-0833, 2021). A site's number counts its element's sites in the structure's order.", "Spin–orbit coupling is left out, which can move the gradients at and beside In and Sn. In our tests it moved some heavy elements' by next to nothing, and Bi's in Bi₂Se₃ by over half.", "The remaining notes are on the crystal's structure and ground state.", "r²SCAN puts grey tin, the reference for Sn, about 0.1 eV per atom too far below white tin, the metal (against the real difference in Mehl et al., arXiv:2010.07168). So a metal's formation energy can be about 0.1 eV too high for each Sn atom, as our fit to measured intermetallics also finds, with a wide scatter. That changes its energy above the hull only where elemental Sn is a competing phase."], "caution": "Some of these results are doubtful; see the notes after them.", "values": {"sites": {"Ba": {"Vzz_1e21_V_per_m2": 1.18, "asymmetry": 0.0, "isotope": "137Ba", "quadrupole_coupling_size_MHz": 6.74, "highest_NQR_line_MHz": 3.37}, "In1": {"Vzz_1e21_V_per_m2": 3.95, "asymmetry": 0.8, "Vzz_axis": "at 85° to its shortest bond (to In)", "isotope": "115In", "quadrupole_coupling_size_MHz": 73.7, "highest_NQR_line_MHz": 11.6}, "In2": {"Vzz_1e21_V_per_m2": -6.59, "asymmetry": 0.63, "Vzz_axis": "at right angles to c", "isotope": "115In", "quadrupole_coupling_size_MHz": 123, "highest_NQR_line_MHz": 19.8}, "In3": {"Vzz_1e21_V_per_m2": 4.7, "asymmetry": 0.18, "Vzz_axis": "at 78° to its shortest bond (to In)", "isotope": "115In", "quadrupole_coupling_size_MHz": 87.7, "highest_NQR_line_MHz": 14.6}, "Sn": {"Vzz_1e21_V_per_m2": -3.46, "asymmetry": 0.0}}}, "structure": {"cell": {"a": 10.598, "c": 16.85}, "sites": [["Ba", "6c", 0, 0, 0.3397], ["In", "9d", 0.5, 0, 0.5], ["In", "18f", 0.2871, 0, 0], ["In", "18h", 0.1616, 0.8384, 0.4734], ["Sn", "6c", 0, 0, 0.1084]], "relaxed_in": "r²SCAN", "starting_structure": "a calculated one from the Alexandria database"}, "ground_state": {"method": "r²SCAN", "program": "dft", "energy_above_hull_meV_per_atom": 93, "magnetic_order": "none"}, "notes_on_the_results": {"notes": ["At In2, a coarser mesh of k-points changes the gradient by 6%.", "At In3, a coarser mesh of k-points changes the gradient by 8%.", "By Löwdin's projections, In1's p orbital along the axis of Vzz holds 0.58 electrons, and the two across it 0.63 each on average; In2's p orbital along the axis of Vzz holds 0.67 electrons, and the two across it 0.58 each on average; In3's p orbital along the axis of Vzz holds 0.57 electrons, and the two across it 0.63 each on average. These counts move charge from anions to cations, so they compare only between sites with like neighbours, and to about 0.03 electron. In our tests an imbalance of under 0.2 electron followed the gradient poorly.", "At Ba and Sn, a coarser mesh of k-points may change the gradient by up to a quarter, or by 0.04 × 10²¹ V/m² where it is small.", "Where the asymmetry is near 1, Vzz's sign and axis say little."]}, "run_times": {"this_property": ["r²SCAN single point with electric field gradients, 2 runs (19 atoms): 8 s (175 k-points) and 12 s (400 k-points) on 16 vCPUs (AMD EPYC).", "r²SCAN single point (19 atoms, 175 k-points): 47 s on 16 vCPUs (Intel Xeon).", "Together these used 18 vCPU-minutes."]}}